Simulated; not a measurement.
{"film": "amorphous In–Zn oxide (In:Zn = 1:1)", "defect": "one added H", "method": "Plane-wave PAW DFT in VASP 6.6.1, with the potentials In_d, Ga_d_GW, Zn, O and H, at 450 eV, in a periodic amorphous cell of about 72 metal atoms, made self-consistent at the one k-point (¼, ¼, ¼). Each run begins with a rough one in PBEsol, which in a charged cell gives a BRMIX warning, as it starts from neutral atoms. Every run is a single point at a structure that r²SCAN relaxed in our DFT code, in a cell that a learned potential had quenched. A defect's structure is a minimum from a search about one site. It needn't be the lowest there, nor its charge the stable one. The cell has one defect for about 100 O, and a uniform background cancels any charge. Its O are matched to the perfect film's by the least movement, which also names any vacant site, and a distance from the defect is from the nearest of that site and its H. r²SCAN and LAK are meta-GGAs, and HSE06 is a screened hybrid. A hyperfine coupling, as ESR or ENDOR sees it, is between the cell's one unpaired electron and a nucleus, with the atoms at rest, scalar relativity and no spin–orbit coupling. It has an isotropic (Fermi contact) part and a dipolar one, and its principal values include both. The core's polarisation is included for O, and left out for the metals. The nuclear g-factors are 5.586 for ¹H, −0.758 for ¹⁷O, 1.231 for ¹¹⁵In, 1.344 for ⁶⁹Ga and 0.350 for ⁶⁷Zn, from PySCF's table. An atom's spin is that within its own sphere, so the atoms' spins add up to less than one, and H's small sphere holds only about 37% of a neutral H atom's. The spread is the share of the atoms over which the spin lies, by the participation ratio of their spins' sizes. The pattern's standard deviation is that in field of all the ESR lines together, resolved splittings included, from the couplings of all the cell's In, Ga and H, taken as those isotopes, over all directions, at a g of 2 and in a much greater field. It isn't one line's width, and where one nucleus gives most of it, ESR may see separate lines. In, Ga and Zn count as bonded to O within 2.65, 2.35 and 2.5 Å, and to H within 2.45, 2.2 and 2.25, and H to O within 1.3.", "film's_making": "The film is modelled by 7 cubic, periodic and stoichiometric cells of 162 atoms, with no surface and no hydrogen of their own. A learned potential cooled each from a melt, at 10 K/ps from 1,900 to 700 K, at no pressure. 5 more of this film's cells were dropped for beginning to crystallise. r²SCAN relaxed the cells to zero pressure, though a cube keeps a shear stress of about 1 GPa, and aged them: it put a vacancy (neutral, and +2) or a proton at each O, or a hydride beside each metal atom, relaxed, undid that and relaxed again, and kept any form that was over 0.04 eV lower with no O–O or metal–metal bond. A wider search can still find lower ones. A sputtered or ALD film isn't made so, and its structure may differ.", "known_errors": "Such a form is almost never the stable one, and many sites have none. Of about 2,100, 99% lay over the mean of the two neighbouring charges in HSE06, and a neutral H atom by 1.7 to 3.2 eV. In eight small radicals in r²SCAN, each element's largest principal values were on average within 3% of those of PySCF with all electrons. In another, whose spin lies in a p orbital of O, r²SCAN's isotropic part there was 50% too large, and HSE06's 4%. At a Zn with spin in its d shell, the core's term that is left out can exceed the isotropic coupling. In six defects' cells in r²SCAN, four k-points moved the largest isotropic coupling by at most 3%, though in three the gap closed, so a larger cell, which wasn't tried, might not hold the electron so. LAK's and HSE06's values are at r²SCAN's structure, and would differ at their own. No second code has repeated a film.", "lab_check": "Against the largest principal values at ten nuclei, of interstitial Zn in ZnSe, H in CaF₂, muonium in MgO and the radicals ZnH, GaO and InO, HSE06's median miss was 5%, with eight within 30%, which passes our bars of 15% and three quarters. r²SCAN's was 5%, and LAK's 6%. But the only Ga and In among them, in GaO and InO, were 46 and 68% too small in HSE06, 30 and 44% in r²SCAN, and 10 and 12% in LAK. We found no measured coupling of a vacancy, or in a film.", "series": "Hyperfine couplings: added H atoms in amorphous In–Zn oxide (In:Zn = 1:1)", "cell": {"name": "cell 2, site 93", "atoms_with_no_defect": "In36 Zn36 O90", "side_Å": 12.77, "film's_density_g/cm³": 6.32}, "charge": "0", "hydrogen_is": "H on metal", "about_this_form": ["This form is a minimum in r²SCAN, but not in HSE06. Relaxing it in HSE06 in our DFT code led to another structure, with a move of 1.5 Å and a formation energy about 3.0 eV lower, whose highest electron lies in the conduction band. All values here, HSE06's included, are at r²SCAN's structure."], "electrons": "one fewer than O²⁻, OH⁻, H⁻ and H₂ need, as with a neutral H atom or a hole on O", "spin's_spread": {"r²SCAN": 0.064, "LAK": 0.064, "HSE06": 0.048}, "atom_with_the_most_spin_in_its_sphere": {"r²SCAN": "O 121", "LAK": "O 121", "HSE06": "O 121"}, "nuclei,_which_are_any_H_and_the_atoms_with_the_most_spin_or_contact_density": [{"nucleus": "¹H of atom 162", "spin_in_s,_p_and_d": {"r²SCAN": "0.119 0.000 0.000", "LAK": "0.114 0.000 0.000", "HSE06": "0.161 0.000 0.000"}, "isotropic_coupling_MHz": {"HSE06": 615}, "principal_values_MHz": {"HSE06": [614, 615, 616]}}, {"nucleus": "¹⁷O of atom 121", "neighbours_(and_how_many_O_each_metal_has)": "Zn at 1.99 Å (4 O), In at 2.22 Å (5 O), In at 2.24 Å (6 O), In at 2.24 Å (6 O)", "in_the_perfect_film": "Zn at 2.00 Å (4 O), Zn at 2.06 Å (4 O), In at 2.16 Å (6 O), In at 2.32 Å (5 O)", "moved_from_there_Å": 2.04, "spin_in_s,_p_and_d": {"r²SCAN": "0.004 0.140 0.000", "LAK": "0.004 0.145 0.000", "HSE06": "0.004 0.160 0.000"}, "isotropic_coupling_MHz": {"HSE06": -24.9}, "principal_values_MHz": {"HSE06": [4.7, 5.2, -84.6]}}, {"nucleus": "¹⁷O of atom 93", "neighbours_(and_how_many_O_each_metal_has)": "Zn at 1.92 Å (4 O), Zn at 1.97 Å (4 O), In at 2.09 Å (5 O), Zn at 2.19 Å (5 O)", "from_the_defect_Å": 2.55, "in_the_perfect_film": "Zn at 1.93 Å (4 O), Zn at 1.95 Å (4 O), In at 2.05 Å (5 O), Zn at 2.18 Å (5 O)", "moved_from_there_Å": 0.15, "spin_in_s,_p_and_d": {"r²SCAN": "0.003 0.133 0.000", "LAK": "0.003 0.139 0.000", "HSE06": "0.003 0.146 0.000"}, "isotropic_coupling_MHz": {"HSE06": -16.7}, "principal_values_MHz": {"HSE06": [10.6, 11.3, -72.0]}}, {"nucleus": "⁶⁷Zn of atom 37", "neighbours": "O at 1.92, 1.97, 2.00 and 2.18 Å; H at 1.72 Å; nearest metal Zn at 2.95 Å", "from_the_defect_Å": 1.72, "in_the_perfect_film": "O at 1.93, 1.95, 2.05 and 2.06 Å; nearest metal Zn at 2.96 Å", "moved_from_there_Å": 0.2, "spin_in_s,_p_and_d": {"r²SCAN": "-0.008 0.002 0.075", "LAK": "-0.009 0.001 0.079", "HSE06": "-0.011 0.004 0.069"}, "isotropic_coupling_MHz": {"HSE06": -49.9}, "principal_values_MHz": {"HSE06": [-37.8, -45.2, -66.6]}}, {"nucleus": "⁶⁷Zn of atom 50", "neighbours": "O at 1.94, 1.99, 2.07 and 2.21 Å; H at 1.78 Å; nearest metal In at 3.05 Å", "from_the_defect_Å": 1.78, "in_the_perfect_film": "O at 1.95, 2.00, 2.01 and 2.05 Å; nearest metal In at 3.00 Å", "moved_from_there_Å": 0.15, "spin_in_s,_p_and_d": {"r²SCAN": "-0.009 0.006 0.059", "LAK": "-0.009 0.005 0.062", "HSE06": "-0.012 0.009 0.052"}, "isotropic_coupling_MHz": {"HSE06": -55.0}, "principal_values_MHz": {"HSE06": [-44.9, -51.4, -68.6]}}, {"nucleus": "¹¹⁵In of atom 11", "neighbours": "O at 2.03, 2.09, 2.12, 2.18 and 2.32 Å; nearest metal Zn at 3.11 Å", "from_the_defect_Å": 3.28, "in_the_perfect_film": "O at 2.03, 2.05, 2.11, 2.26 and 2.40 Å; nearest metal Zn at 3.08 Å", "moved_from_there_Å": 0.13, "spin_in_s,_p_and_d": {"r²SCAN": "-0.001 -0.001 0.000", "LAK": "-0.002 -0.002 0.000", "HSE06": "-0.002 -0.001 0.000"}, "isotropic_coupling_MHz": {"HSE06": -42.2}, "principal_values_MHz": {"HSE06": [-40.9, -41.8, -43.9]}}, {"nucleus": "¹¹⁵In of atom 10", "neighbours": "O at 2.08, 2.14, 2.16, 2.17 and 2.19 Å; H at 2.43 Å; nearest metal Zn at 3.05 Å", "from_the_defect_Å": 2.43, "in_the_perfect_film": "O at 2.12, 2.16, 2.16, 2.18, 2.22 and 2.37 Å; nearest metal Zn at 3.00 Å", "moved_from_there_Å": 0.2, "spin_in_s,_p_and_d": {"r²SCAN": "-0.002 -0.002 0.002", "LAK": "-0.002 -0.002 0.002", "HSE06": "-0.002 -0.002 0.002"}, "isotropic_coupling_MHz": {"HSE06": -57.0}, "principal_values_MHz": {"HSE06": [-54.5, -58.0, -58.6]}}], "ESR_pattern's_standard_deviation_mT": {"whole": {"r²SCAN": 12.9, "LAK": 13.2, "HSE06": 15.2}, "without_the_nucleus_that_adds_most": {"r²SCAN": 9.9, "LAK": 10.6, "HSE06": 10.5}}, "run_times": ["r²SCAN single point with spin, and hyperfine couplings, in VASP (163 atoms): 1,841 s on 16 vCPUs (AMD EPYC).", "LAK single point with spin, and hyperfine couplings, in VASP (163 atoms): 2,194 s on 16 vCPUs (AMD EPYC).", "HSE06 single point with spin, and hyperfine couplings, in VASP (163 atoms): 3,196 s on 32 vCPUs (AMD EPYC)."]}